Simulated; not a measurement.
{"step": "Hf(NH2)Cp2* + H* → Hf(NH2)(Cp)* + CpH*", "abbreviations": {"CpH": "cyclopentadiene, C5H6", "Cp": "cyclopentadienyl, C5H5"}, "face": "HfN(100)", "about": "Part of a network of reactions for the thermal atomic layer deposition of HfN on itself. The slab was cut from the crystal at rev-vdW-DF2's lattice (a = 4.529 Å), and is 6.9 Å thick, with its lowest 50% of atoms held and Hf and N outermost. In rev-vdW-DF2 it had the lowest surface energy of 6 endings with the film's own formula, of 6 low-index faces that aren't polar, each in its smallest cell. In rev-vdW-DF2's tests of this slab with Cl, CO and an adatom, a finer k-mesh than the energies' moved an energy of adsorption by up to 0.02 eV (1.1%), a wider cell (where the site was the same) by 0.01 eV (0.6%), and more held layers by 0.07 eV (3.0%), where the percentages are of those energies' mean size. Its low work function can bring the program's warning of density in the vacuum, but 7.5 Å more vacuum moved the energies of NH₃, NH₂ and Br by at most 0.001 eV (0.1% of their binding). Vibrations are taken on a rigid slab, so by the reduced mass the stretch of a bond to one of its N, other than H's, can be a quarter or more too low.", "method": "Plane-wave PAW DFT in our DFT code. rev-vdW-DF2 made the structures and vibrations, from starts that learned potentials proposed, and r²SCAN+rVV10, optB88-vdW and RPBE are single points on those structures. optB88-vdW is close kin to rev-vdW-DF2, so their agreement shows little, and RPBE has no dispersion, so it binds large fragments too weakly. A star marks what is adsorbed. Each fragment is alone in its cell on a clean face, where a film that grows is crowded and rough. Energies are electronic, with no zero-point energy unless they say so. The slab is Hf60N60, with its lowest 60 atoms held, in a cell of 1.54 nm² by 25 Å, with a dipole correction. Its k-mesh is 2×2 shifted for structures and 3×3 shifted for energies, which are extrapolated from a Gaussian smearing of 0.2 eV. Each energy had a search for lower electronic states. rev-vdW-DF2's also tested for a magnet, and the other methods have spin only where it found one. Wavenumbers are with the slab held still, so by the reduced mass the stretch of a bond to one of its atoms is too low, by up to about half where that atom is much the lighter. Reactants and products are each at their lowest found, and apart, from runs that aren't among those timed here. Atoms count as bonded within 1.22 times the sum of their covalent radii plus 0.1 Å, and hollows of different stacking aren't told apart.", "search": "The learned potential PET-MAD began 64 scans, and refined the lowest. Another learned potential climbed from 32 copies of the lowest tops. A second search began from a low pose of Hf(NH2)Cp2* that DFT had relaxed. DFT tried 4 of the lowest paths, and a lower one may exist. Moves between sites and conformers are taken to be faster than the step. One calculator jumped between all these structures, which is the likely cause of any warning on its trajectory's energy.", "known_errors": ["Against 15 barriers of small molecules on Ru, Rh, Ir and NiAl, derived from measurements (three are those of functionals that match molecular beams, one of them RPBE), the mean absolute error was 0.41 eV (46% of the mean size) in rev-vdW-DF2, 0.50 (55%) in r²SCAN+rVV10, 0.35 (39%) in optB88-vdW and 0.16 (18%) in RPBE. On average rev-vdW-DF2 put the 7 from the gas 0.56 eV (77%) too low, the 5 splittings on the surface 0.29 eV (31%) too low and the 3 recombinations 0.28 eV (22%) too high. In rev-vdW-DF2, 29 differences between them of over 0.2 eV (0.87 on average) were 58% off, and 86% had the right sign. So rev-vdW-DF2 missed our pass mark (0.2 eV and 25%, with differences under 50% off and 85% right in sign). RPBE met it. Trends between faces are barely tested. No measured case had a halogen, a precursor or a large ligand, or was on Mo or a silicide.", "In all 26 whole reactions that were checked against tabulated enthalpies (of metal halides, carbonyls and RuO₄), all four methods put the way from the gaseous precursor to the film too far uphill, by a mean 1.6 to 1.9 eV a molecule (47% to 57% of the mean size). Their spread doesn't show this error, and how it's shared among the steps is unknown.", "A random 162 steps were searched again on PET-MAD alone, about three times as hard and from another seed. In rev-vdW-DF2 its top was over 0.1 eV lower (about 14% of a typical barrier) in 24, and that much higher in 11. Only 10 of the lower ones were converged saddles that lead to the products, and those were at most 0.5 eV lower.", "As a test of the program alone, VASP made r²SCAN+rVV10 single points on the same structures for 1099 steps of smaller fragments without spin. Its barriers differed from our DFT code's by a mean 0.004 eV (0.6% of their mean size), and by at most 0.03."], "outcome": "The top is a saddle that was converged on DFT's forces, with a negative curvature along its mode. DFT relaxations from its two sides gave the structures before and after it. Those could stop at 0.05 eV/Å, so either may be a shelf and no true minimum. It's the highest point of a path of several stages, not all of which DFT followed.", "reaction_energy_eV": {"rev-vdW-DF2": 0.16, "r²SCAN+rVV10": 0.14, "optB88-vdW": 0.13, "RPBE": -0.09, "range": "0.25 eV, 192% of their mean size (0.03 eV without RPBE)", "signs": "differ, but only by RPBE's"}, "in_rev-vdW-DF2": {"apart": {"Hf(NH2)Cp2*": "Hf to 4 Hf and 1 N; C to 1 Hf (×3); N to 1 Hf", "H*": "H to 1 Hf", "Hf(NH2)(Cp)*": "Hf to 4 Hf and 1 N; C to 1 Hf; N to 1 Hf", "CpH*": "C to 1 Hf (×4); H to 1 Hf"}, "along_the_path": {"before": {"eV_against_the_top_on_the_structures_mesh": -0.04, "parting_Hf1–C18_Å": 2.31, "forming_C12–H25_Å": 1.73, "bonded": "Hf to 4 Hf and 1 N; C to 1 Hf (×3); N to 1 Hf; H to 1 Hf and 1 N"}, "top": {"eV_against_the_top_on_the_structures_mesh": 0.0, "parting_Hf1–C18_Å": 2.3, "forming_C12–H25_Å": 1.49, "bonded": "Hf to 4 Hf and 1 N; C to 1 Hf (×3); N to 1 Hf; H to 1 Hf and 1 N"}, "after": {"eV_against_the_top_on_the_structures_mesh": -1.27, "parting_Hf1–C18_Å": 2.47, "forming_C12–H25_Å": 1.1, "bonded": "Hf to 4 Hf and 1 N; C to 1 Hf (×3); N to 1 Hf"}}, "at_the_top": {"bonds_to_the_slab_Å": {"Hf1–N(s)": [2.28], "Hf1–Hf(s)": [3.14, 3.16, 3.25, 3.44], "C8–Hf(s)": [2.75], "C12–Hf(s)": [2.43], "C20–Hf(s)": [2.62], "N22–Hf(s)": [2.22], "H25–N(s)": [1.2], "H25–Hf(s)": [2.05]}, "own_bonds_Å": {"Hf1–C2": 2.52, "Hf1–C4": 2.56, "C2–C4": 1.43, "Hf1–C6": 2.53, "C4–C6": 1.4, "Hf1–C8": 2.47, "C6–C8": 1.43, "Hf1–C10": 2.49, "C2–C10": 1.41, "C8–C10": 1.44, "C12–C14": 1.48, "C14–C16": 1.37, "Hf1–C18": 2.3, "C16–C18": 1.45, "Hf1–C20": 2.39, "C12–C20": 1.51, "C18–C20": 1.5, "Hf1–N22": 2.2}, "bader_charge_e": -0.51, "bader_charges_e": {"Hf1": 1.79, "C2": -0.15, "C4": -0.11, "C6": -0.13, "C8": -0.32, "C10": -0.19, "C12": -0.33, "C14": -0.11, "C16": -0.05, "C18": -0.28, "C20": -0.43, "N22": -1.3}, "work_function_eV": {"clean": 2.87, "with_it": 2.86}, "d_band_centre_of_the_bonded_atoms_when_clean_eV": 1.44, "largest_move_of_a_slab_atom_Å": 0.34, "wavenumbers_cm-1": "843i 48 59 64 86 100 109 118 150 158 175 248 260 272 286 302 316 407 458 502 545 574 585 597 641 659 678 712 737 757 784 795 803 816 825 857 867 868 884 888 922 937 964 993 1000 1038 1043 1054 1055 1074 1103 1176 1210 1224 1241 1322 1333 1359 1397 1429 1480 1485 1572 2732 2970 2986 3008 3013 3067 3118 3120 3131 3149 3336 3409"}}, "notes": ["Whatever has over nine atoms other than H is in a wider cell than the rest. Each energy is taken against its own cell's clean slab."], "run_times": ["a search for a fragment's poses with the learned potential PET-MAD (144 atoms): 2,403 s on 16 vCPUs (Intel Xeon).", "a search for a step's saddles with the learned potential PET-MAD, 2 runs (145 atoms): 4,574 to 8,724 s each on 16 vCPUs (Intel Xeon).", "rev-vdW-DF2 search for a saddle and its ends in our DFT code, with the learned potential PET-MAD choosing the steps, 2 runs (145 atoms): 2,847 to 3,066 s each on 16 vCPUs (AMD EPYC, Intel Xeon).", "rev-vdW-DF2 relaxation of a slab in our DFT code (120 atoms): 125 s on 16 vCPUs (AMD EPYC).", "a run of our DFT code that needed more memory, 2 runs (120 to 145 atoms): 532 to 1,107 s each on 16 vCPUs (Intel Xeon).", "rev-vdW-DF2 single point on a slab in our DFT code, with a search for lower electronic states, 2 runs (120 to 145 atoms): 505 to 928 s each on 32 vCPUs (AMD EPYC).", "r²SCAN+rVV10 single point on a slab in our DFT code, with a search for lower electronic states, 2 runs (120 to 145 atoms): 453 to 899 s each on 16 vCPUs (AMD EPYC, Intel Xeon).", "optB88-vdW single point on a slab in our DFT code, with a search for lower electronic states, 2 runs (120 to 145 atoms): 219 to 427 s each on 16 vCPUs (AMD EPYC, Intel Xeon).", "RPBE single point on a slab in our DFT code, with a search for lower electronic states, 2 runs (120 to 145 atoms): 162 to 369 s each on 16 vCPUs (AMD EPYC, Intel Xeon).", "rev-vdW-DF2 single point on a slab in our DFT code, with a search for lower electronic states (120 atoms): 70 s on 16 vCPUs (AMD EPYC).", "searches for saddles and their ends with a learned potential, and not DFT (145 atoms): 35 s on one shared H100.", "rev-vdW-DF2 force constants of an adsorbate by finite differences in our DFT code, 5 runs (145 atoms): 1,638 to 1,724 s each on 16 vCPUs (Intel Xeon)."]}